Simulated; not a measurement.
{"formula": "GeS2", "space_group": "P4_2/nmc", "property": "Seebeck coefficient against doping and temperature", "of": {"carriers": "holes"}, "method": {"name": "Boltzmann equation at a constant relaxation time, on HSE06's bands with spin–orbit coupling, as our own script fitted them to its levels and r²SCAN's", "program": "The DFT code and BoltzTraP2 26.3.1", "known_error": "In our only tests with gaps over 1 eV in r²SCAN, on three oxides and TiCoSb, whose gaps reach 2.2 eV, it fell short of all 14 measured coefficients, typically by a third. Our checks add no k-points between the lines that a note describes, so a value can occasionally be off by several times what they show, above all where many bands cross near an edge, as in a supercell."}, "notes": ["Each mass is that of one parabolic band with as many holes and the same conductivity or Seebeck coefficient.", "While one sign of carrier conducts, the coefficient depends on how the relaxation time changes with energy, and not on its length. The second set of values has scattering in proportion to the density of states, which in doped crystals missed measurements by more, nearly always falling short, and sometimes had the wrong sign.", "Doping only moves the Fermi level in the static crystal's bands, which is crude at 10²¹ per cm³. Phonon drag and polarons are left out, and whether the crystal can be so doped or so heated isn't calculated.", "The remaining notes are on the crystal's structure and ground state.", "A real form can lie above another if it is made at high pressure or temperature. DFT can also misrank two forms, as r²SCAN puts rutile above anatase, and hcp Co above bcc.", "The gap in r²SCAN+rVV10 is typically 20 to 30% too narrow, by our tests."], "caution": "Some of these results are doubtful; see the notes after them.", "structure": {"origin_choice": 2, "cell": {"a": 3.476, "c": 11.006}, "sites": [["Ge", "2a", 0.75, 0.25, 0.75], ["S", "4d", 0.25, 0.25, 0.1221]], "relaxed_in": "r²SCAN+rVV10", "starting_structure": "a calculated one from the Materials Project"}, "values": {"net_doping_per_cm3": [1e+18, 1e+19, 1e+20, 1e+21], "seebeck_coefficient_microvolt_per_K": {"300 K": [697, 498, 300, 110], "600 K": [760, 562, 364, 169], "900 K": [796, 598, 400, 203]}, "seebeck_coefficient_with_scattering_by_density_of_states_microvolt_per_K": {"300 K": [689, 491, 292, 98], "600 K": [746, 548, 350, 154], "900 K": [783, 585, 386, 190]}, "seebeck_coefficient_by_axis_microvolt_per_K": {"a": {"300 K": [697, 498, 300, 109], "600 K": [760, 562, 364, 169], "900 K": [796, 598, 400, 202]}, "c": {"300 K": [null, null, null, null], "600 K": [null, null, null, null], "900 K": [null, null, null, null]}}, "conductivity_over_relaxation_time_1e18_per_ohm_m_s": {"300 K": [0.026, 0.26, 2.6, 26], "600 K": [0.025, 0.25, 2.5, 24], "900 K": [0.024, 0.24, 2.4, 23]}, "conductivity_over_relaxation_time_by_axis_1e18_per_ohm_m_s": {"a": {"300 K": [0.039, 0.39, 3.9, 38], "600 K": [0.037, 0.37, 3.7, 36], "900 K": [0.035, 0.35, 3.5, 34]}, "c": {"300 K": [null, null, null, null], "600 K": [null, null, null, null], "900 K": [null, null, null, null]}}, "fermi_level_below_the_valence_band_top_eV": {"300 K": [-0.16, -0.1, -0.03, 0.05], "600 K": [-0.35, -0.23, -0.11, 0.03], "900 K": [-0.56, -0.39, -0.2, 0.0]}, "conductivity_mass_in_electron_masses": {"300 K": [1.1, 1.1, 1.1, 1.1], "600 K": [1.1, 1.1, 1.1, 1.2], "900 K": [1.2, 1.2, 1.2, 1.2]}, "seebeck_mass_in_electron_masses": {"300 K": [4.8, 4.8, 4.7, 4.0], "600 K": [4.0, 4.0, 3.9, 3.6], "900 K": [3.5, 3.5, 3.5, 3.3]}, "highest_power_factor_over_relaxation_time_1e10_W_per_m_K2_s": {"300 K": 35, "600 K": 70, "900 K": 95}, "doping_at_that_power_factor_per_cm3": {"300 K": 5e+20, "600 K": 1e+21, "900 K": 1e+21}, "seebeck_coefficient_at_that_power_factor_microvolt_per_K": {"300 K": 167, "600 K": 169, "900 K": 203}, "gap_of_these_bands_eV": 2.27}, "ground_state": {"method": "r²SCAN+rVV10", "program": "dft", "energy_above_hull_meV_per_atom": 26, "magnetic_order": "none"}, "notes_on_the_results": {"notes": ["The bands are r²SCAN's, corrected by a fit to HSE06's own levels at 58 k-points. Near the edges the fit misses a point that is left out of it by about 2 meV, on average.", "The bands have a gap of 2.27 eV, against a gap of 1.54 eV in r²SCAN with spin–orbit coupling.", "Within 0.3 eV of their top, the valence bands have maxima at a point near k = (0.4, 0, 0) (4 valleys), at Γ (one valley, 0.15 eV lower) and at Γ (one valley, 0.21 eV lower). Here k is in the reciprocal axes of the conventional cell. Valleys with a barrier of under 15 meV between them count as one. Where two bands cross, the interpolation can make the crossing look like a valley.", "The sums count the calculated bands' states within 1.2 eV of the band edges, with BoltzTraP2's limit on the Fermi function's argument (fd._FD_XMAX) set to 60. For the second set, our script finds the mean squared velocity at each energy in bins of 0.005 meV, on up to eight randomly shifted k-meshes.", "BoltzTraP2 interpolated the bands from 752 k-points that symmetry leaves distinct, and misses further points near the edges by about 1 meV. The crystal's lattice planes lie up to 11.0 Å apart, so each k-point near a band edge was put on a line of 16 across the zone, at right angles to those planes. As a check, the sums were repeated with lines of half as many, and with a Fourier series that is smoother from one line to the next, each time with other random shifts. That changes the given tables of Seebeck coefficients and conductivities by 1% or less, with a coefficient's size taken as at least 86 μV/K and at most 500. The values along an axis are null wherever it conducts under 2% as well as the best, since the fit's errors of a few meV can exceed the bands' own dispersion along it.", "The values without an axis are for grains of all orientations side by side. It can conduct under 5% as well along c as it does at best, so the coefficient there is of little use.", "The highest power factor is sought among the dopings of 10¹⁷ to 10²¹ per cm³ that give the coefficient the carriers' own sign, and leave the Fermi level within 0.5 eV of the gap. At 600 and 900 K it is still rising at one of those limits.", "The remaining notes are on the crystal's structure and ground state.", "The crystal lies 26 meV per atom above another structure of this formula, a measured one (COD 1528803) in space group I-42d, whose strongest bonds, judged by their lengths, form a three-dimensional network."]}, "run_times": {"this_property": ["r²SCAN single point, 2 runs (6 atoms): 6 s (64 k-points) and 7 s (288 k-points) on 4 vCPUs (AMD EPYC).", "r²SCAN single point with band energies, 2 runs (6 atoms, 64 k-points): 7 s (bands at 21 k-points) and 8 s (bands at 67 k-points) on 4 vCPUs (AMD EPYC).", "r²SCAN+SOC single point with band energies, 6 runs (6 atoms, 64 k-points): from 9 s (bands at 44 k-points) to 12 s (bands at 169 k-points) on 16 vCPUs, summing to 69 s.", "r²SCAN+SOC single point with band energies, 3 runs (6 atoms, 64 k-points): from 8 s (bands at 10 k-points) to 13 s (bands at 12 k-points) on 4 vCPUs (AMD EPYC), summing to 29 s.", "Gaussian-process model of a hybrid's correction to the bands, 3 runs: 1 s each on 4 vCPUs (Intel Xeon), summing to 3 s.", "HSE06+SOC single point with band energies, 2 runs (6 atoms, 36 k-points, light settings): 47 s (bands at 28 k-points) and 47 s (bands at 20 k-points) on 16 vCPUs (AMD EPYC).", "BoltzTraP2, band interpolation and Boltzmann transport, 3 runs (6 atoms, 9 bands): from 23 s (404 irreducible k-points) to 34 s (752 irreducible k-points) on 4 vCPUs (AMD EPYC), summing to 84 s.", "BoltzTraP2, band interpolation and search for valleys (6 atoms, 9 bands, 249 irreducible k-points): 3 s on 4 vCPUs (AMD EPYC).", "Together these used 53 vCPU-minutes."]}}